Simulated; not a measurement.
{"property": "capture of carriers at a defect's level", "host": "α-quartz SiO₂", "formula": "SiO2", "space_group": "P3_221", "defect": "Ge on a site of Si next to S on a site of O", "symbol": "Ge_Si–S_O", "level": "(+3/+2)", "series": ["Capture at the levels of Ge_Si–S_O in α-quartz SiO₂", "Capture at the (+3/+2) level of Ge_Si in α-quartz SiO₂, alone and with a neighbouring defect", "Capture at the (+3/+2) level of S_O in α-quartz SiO₂, alone and with a neighbouring defect"], "method": "Every value is calculated by DFT, and not measured, in our plane-wave PAW DFT code. Each is under its method's name: the screened hybrid HSE06; DD-r²SCAN, which is r²SCAN with a share of 1/ε∞ = 0.417 of unscreened exact exchange; the middle-range hybrid HISS; or plain r²SCAN, whose gap is too narrow. The cell has 144 sites, on r²SCAN's lattice, with one mean-value k-point and smooth cutoffs centred on 510 eV (HSE06 and HISS) and 540 eV (DD-r²SCAN and r²SCAN). Each charge's start came from a search of many sites, shapes and spins in r²SCAN and HSE06, on an earlier build. HSE06 relaxed those starts. To find two states that a downhill path joins, one charge's structure is then given the other charge and relaxed. Each method relaxed both states at those spins, and followed each along the line through the minima, with closed shells kept unpolarised. Lower electronic states were searched for at both minima's structures, and not at the other points. The points take a looser SCF tolerance than the default, which moved a test's energy by under 0.2 meV. Where the carrier leaves its orbital on the defect, the difference of the two curves is extended as a straight line. Levels have Kumagai and Oba's correction (Phys. Rev. B 89, 195205), and count from that method's own band edges. The ions beyond the cell are added, as a second vibration that a point charge displaces, to the relaxation energies, Huang–Rhys factors, light, barriers and cross-sections. Cross-sections follow Alkauskas, Yan and Van de Walle (Phys. Rev. B 90, 075202), on each method's anharmonic curves. All take HSE06's electron–phonon coupling with the bands within 26 meV of the edge, uncorrected for the cell's charge, and a point charge's Sommerfeld factor at HSE06's harmonic mean mass. That analysis is by our own code. There is no spin–orbit coupling, dispersion term, vibrational entropy or narrowing of the gap by vibrations.", "lab_check": {"result": "This kind missed most of the marks that were set before it was compared with measurements. Only its levels passed. The figures are HSE06's, mostly for Si, Ge and GaN, and no gate oxide or silicon nitride was checked.", "levels": "Passed in HSE06 and DD-r²SCAN, and missed in the other two. 55 of 57 were found, and missed by 0.13 eV on average (10% of the gap), and by up to 0.67. DD-r²SCAN's missed by 0.13, HISS's by 0.18 and r²SCAN's by 0.28. Differences within a host missed by 0.14 eV, which is 90% of their mean size, though those over 0.2 eV had the right sign in 93% of pairs. The only three in oxides (Ga₂O₃ and ZnO) were all about 0.4 eV too shallow (34 to 71% of their depth). HSE06's gaps of GaN and AlN are 8% too narrow, and the other hybrids' 5 to 16% too wide. Oxides' gaps may be further off.", "relaxation_energies": "Missed. 20 were too large by 0.17 eV on average (53% of the measured mean), as an offset and not a factor, and the other hybrids' were larger still. In GaN about 0.07 eV of that comes from how the measured ones are defined. Changes within a host were good to 28%, and those over 0.1 eV had the right sign in 96% of pairs. Ten phonon energies were 37% too low, largely as they leave out the ions beyond the cell.", "light": "Missed. All 16 energies were too low, by 0.45 eV on average (17%; DD-r²SCAN's missed by 12% and HISS's by 11%) and by up to 1.3 in ZnO, though changes over 0.2 eV within a host all had the right sign. Ten widths in GaN were within 11% on average, but their order was unreliable.", "cross_sections": "Missed badly. 30 of 44 got a value. The 16 that release under three times their relaxation energy were off by a median factor of 10, and by up to 10⁵. The other 14 were off by a median factor of about 6,000, and by up to 10¹⁰ or more, nearly all too low, as were all 7 at attractive centres.", "barriers": "Missed. The cross-sections' own had a value for only 11, which missed by 0.02 eV on average, or as much as their size. Of the 16 classical barriers on the curves, 8 were under 0.1 eV, and the rest were 0.12 to 2.3 eV. So a high barrier or a small cross-section here doesn't show that the real capture is slow."}, "known_error": "A random sample, of 69 levels of 25 defects, was repeated in HSE06 in a cell about twice as large, at one k-point. In gaps over 2 eV the levels moved by 0.3% of the gap on average, the relaxation energies by 1.5% of their mean and the barriers by 5% of theirs. In narrower gaps those were 1.3%, 7% and 27%, the last mostly in a few cases. Cross-sections typically moved under twofold, but at worst by over 10⁵ (in Ge). By the later, fuller set of those repeats, about one in nine distances between the minima, and one in seven Huang–Rhys factors, moved by 10% or more. Searching 26 crossings in all coordinates changed their barriers by about 20% of their mean, and lowered 5 by over 0.1 eV. In a small cell, VASP's HSE06 repeated 172 sums of the two relaxation energies to 0.3% of their mean in the wider gaps, and to 0.5% in the narrower. In one more it ended in another electronic state, and was 55% higher. A barrier that rests on an extended curve is rough. Searching 61 defects again, with three times the random moves, found a lower state at 7 of their 183 stable charges (4%).", "definitions": "Q is the mass-weighted distance along the straight line from the higher charge's minimum (x = 0) to the lower's (x = 1). A charge's relaxation energy is its energy at the other's structure above its own minimum. Its phonon energy is from the cell's curvature along Q about that minimum, and its Huang–Rhys factor counts the phonons in its relaxation. A barrier on the curves is the least classical energy at which the two states meet, with the carrier at its band's edge. Tunnelling or a crossing off the line can make a real activation energy far lower, and a repulsive centre's field adds to it. Marcus's is (released − λ)²/4λ, for the mean relaxation energy λ, where the two are within twofold. A capture is inverted if it releases more than the final charge's relaxation energy. Light's energies are vertical ones, between the level and that band's edge. They're given where they lie in the gap and both charges keep the carrier on the defect, and don't show that it glows. A width is at half height, for a Gaussian. It takes one vibration along the line for all those in the cell, and so is narrower than they would give wherever soft and stiff ones both take part. A cross-section is for direct capture by many phonons alone, into one final structure, and is the coefficient over √(3kT/m), with the density-of-states mass. It leaves out capture through excited or hydrogen-like states, other vibrations, Auger capture and light, so a real one can be far larger. The carrier is taken to be in its band, though many oxides trap holes by themselves. A host's atom between the sites, with an empty site beside it, has sometimes just swung aside by about 1 Å, with its bonds whole. A small v is a vacancy.", "notes_with_values_in_HSE06_unless_they_name_another_method": ["Some of these results are doubtful; see the notes after them."], "band_gap_eV": {"HSE06": 7.82, "DD-r²SCAN": 10.58, "HISS": 8.97, "r²SCAN": 6.61}, "level_above_valence_band_eV": {"HSE06": 0.94, "DD-r²SCAN": 2.61, "HISS": 1.58, "r²SCAN": 0.16}, "distance_between_the_minima_u½Å": {"HSE06": 9.86, "DD-r²SCAN": 10.67, "HISS": 10.39, "r²SCAN": 9.44}, "longest_move_of_an_atom_Å": {"HSE06": 1.25, "DD-r²SCAN": 1.29, "HISS": 1.28, "r²SCAN": 1.21}, "part_of_each_relaxation_energy_from_ions_beyond_the_cell_eV": 0.33, "states": [{"charge": 3, "net_spin_μB": 1, "structure_in_HSE06": "One Si lies between the sites, with 4 O at 1.58 to 1.77 Å. One Ge lies between the sites, with 3 O at 1.70 to 1.91 Å and 1 S at 2.35 Å. One S lies between the sites, with 1 O at 1.54 Å and 1 Ge at 2.35 Å. A 4-fold site of Si is empty, 4.50 Å from the Si, 1.27 Å from the Ge and 1.52 Å from the S. A 4-fold site of Si is empty, 1.47 Å from the Si, 3.26 Å from the Ge and 2.05 Å from the S. A 2-fold site of O is empty, 3.08 Å from the Si, 1.69 Å from the Ge and 1.23 Å from the S.", "relaxation_is_a_rough_one_from_an_extended_curve_in": "HSE06, HISS and r²SCAN", "relaxation_energy_eV": {"HSE06": 2.86, "DD-r²SCAN": 3.33, "HISS": 3.21, "r²SCAN": 2.51}, "phonon_energy_meV": {"HSE06": 53, "DD-r²SCAN": 53, "HISS": 53, "r²SCAN": 52}, "Huang_Rhys_factor": {"HSE06": 51.0, "DD-r²SCAN": 59.0, "HISS": 57.0, "r²SCAN": 45.0}}, {"charge": 2, "net_spin_μB": 0, "structure_in_HSE06": "One Ge lies between the sites, with 3 O at 1.69 to 1.92 Å and 1 S at 2.27 Å. One S lies between the sites, with 1 O at 1.60 Å, 1 Ge at 2.27 Å and 1 Si at 2.28 Å. A 4-fold site of Si is empty, 1.34 Å from the Ge and 1.44 Å from the S. A 2-fold site of O is empty, 1.79 Å from the Ge and 1.15 Å from the S. The two empty sites are 1.61 Å apart. Those two atoms are 2.27 Å apart.", "relaxation_energy_eV": {"HSE06": 1.01, "DD-r²SCAN": 1.0, "HISS": 1.0, "r²SCAN": 0.95}, "phonon_energy_meV": {"HSE06": 32, "DD-r²SCAN": 31, "HISS": 32, "r²SCAN": 32}, "Huang_Rhys_factor": {"HSE06": 24.0, "DD-r²SCAN": 24.0, "HISS": 24.0, "r²SCAN": 22.0}}], "electron_capture": {"reaction": "Ge_Si–S_O(+3) + e⁻ → Ge_Si–S_O(+2)", "centre": "attractive", "energy_released_eV": {"HSE06": 6.89, "DD-r²SCAN": 7.97, "HISS": 7.4, "r²SCAN": 6.45}, "barrier_on_the_curves_eV": {"HSE06": "over 2.5", "DD-r²SCAN": "not found, as the level stops moving", "HISS": "not found, as the level stops moving", "r²SCAN": "over 2.5"}, "emitted_light_eV": {"HSE06": 5.88, "DD-r²SCAN": 6.97, "HISS": 6.4, "r²SCAN": 5.5}, "its_width_at_0_K_eV": {"HSE06": 0.48, "DD-r²SCAN": 0.48, "HISS": 0.48, "r²SCAN": 0.48}, "doubts_on_the_cross_section": "In HSE06 the capture releases over three times its relaxation energy, where one vibration gives far too little, and other routes usually take over. An attractive centre often captures much faster through its hydrogen-like states.", "direct_multiphonon_cross_section_at_300_K_cm²": {"HSE06": "under 1e-24", "r²SCAN": "under 1e-24"}, "in_HSE06": {"coupling_eV_per_u½Å": 0.018, "coupling_taken_at": "Ge_Si–S_O(+3)", "Sommerfeld_factor_at_300_K": 76.0}}, "hole_capture": {"reaction": "Ge_Si–S_O(+2) + h⁺ → Ge_Si–S_O(+3)", "centre": "repulsive", "energy_released_eV": {"HSE06": 0.94, "DD-r²SCAN": 2.61, "HISS": 1.58, "r²SCAN": 0.16}, "absorbed_light_that_frees_the_carrier_eV": {"HSE06": 1.94, "DD-r²SCAN": 3.61, "HISS": 2.57, "r²SCAN": 1.11}, "no_cross_section": "No usable electron–phonon coupling was obtained."}, "agreement_between_methods": {"the_level_lies": {"in the gap's lower half": "HSE06, DD-r²SCAN, HISS and r²SCAN"}, "the_lower_barrier_on_the_curves_is": {"the hole's": "HSE06 and r²SCAN"}, "the_electron's_capture_is": {"inverted": "HSE06, DD-r²SCAN, HISS and r²SCAN"}, "the_hole's_capture_is": {"not inverted": "HSE06, DD-r²SCAN, HISS and r²SCAN"}, "range_of_λ_among_the_hybrids_as_percent_of_its_mean": 11}, "atoms_in_HSE06": {"orbital_that_takes_the_carrier": "By Löwdin's projections at x = 0.5 and one k-point, which can make like atoms differ, it has 63% on S1 (mostly p) and 20% on O1 (mostly p), and 1% on the half of the atoms that is furthest from the defect.", "bonds_and_near_distances_that_change_most_Å_from_+3_to_+2": ["Si1–O7 1.769 → 3.401", "Si1–S1 3.405 → 2.277", "O7–Si2 1.785 → 1.619", "Si3–O7 1.787 → 1.622", "Ge1–S1 2.346 → 2.274", "O1–S1 1.538 → 1.601"], "columns": "atom | place at x = 0, in Å from the defect's middle | move to x = 1, in Å | moments at x = 0 and 1, in μB | Bader charges likewise", "nearest_atoms": ["Ge1 | -0.66 -0.43 1.86 | -0.01 -0.04 0.07 | 0.01 0.00 | 2.26 2.27", "S1 | -0.94 -0.25 -0.46 | 0.03 -0.21 0.13 | 0.67 0.00 | 0.97 0.26", "Si1 | 2.04 0.70 -1.80 | -1.01 -0.28 0.68 | 0.01 0.00 | 3.33 3.24", "O1 | -2.38 0.25 -0.21 | 0.19 0.26 -0.12 | 0.22 0.00 | -1.36 -1.39", "O2 | 0.91 1.80 -1.95 | -0.27 0.02 0.20 | 0.02 0.00 | -1.66 -1.66", "O3 | 2.72 0.75 -0.37 | -0.63 -0.24 0.43 | 0.00 0.00 | -1.67 -1.67", "O4 | 1.41 -0.75 -2.09 | -0.19 -0.08 0.03 | 0.00 0.00 | -1.66 -1.67", "O5 | -1.77 -1.71 1.88 | -0.01 -0.03 0.13 | 0.01 0.00 | -1.43 -1.44", "O6 | -1.25 1.09 2.38 | 0.02 -0.02 0.05 | 0.00 0.00 | -1.42 -1.43", "O7 | 3.31 0.95 -3.00 | 0.27 0.05 -0.29 | 0.00 0.00 | -1.70 -1.67", "O8 | 0.82 -0.71 3.03 | 0.02 -0.03 0.04 | 0.00 0.00 | -1.55 -1.55", "Si2 | 4.50 2.22 -2.59 | 0.03 -0.03 -0.13 | 0.00 0.00 | 3.33 3.35", "O9 | -2.07 -2.79 -1.61 | 0.03 -0.07 -0.10 | 0.02 0.00 | -1.67 -1.68", "Si3 | 3.42 -0.14 -4.42 | 0.07 0.02 -0.05 | 0.00 0.00 | 3.33 3.35", "O10 | 5.06 -0.18 0.33 | -0.34 0.08 -0.23 | 0.00 0.00 | -1.67 -1.67"]}, "curves_in_HSE06": {"columns": "x | Q in u½Å | the cell's energy in eV above its own minimum, of Ge_Si–S_O(+3) | of Ge_Si–S_O(+2). Brackets mark a point that the curve leaves out, as one charge's electrons are changing their state there or before it, and a dash one that wasn't obtained.", "points": ["-0.23 | -2.30 | 2.672 | 3.618", "-0.19 | -1.84 | 1.456 | 2.357", "-0.13 | -1.32 | 0.633 | 1.478", "-0.10 | -0.94 | 0.283 | 1.084", "0.00 | 0.00 | 0.000 | 0.676", "0.10 | 0.99 | 0.176 | 0.694", "0.20 | 1.97 | 0.543 | 0.869", "0.30 | 2.96 | 0.951 | 1.039", "0.40 | 3.94 | 1.320 | 1.120", "0.50 | 4.93 | 1.615 | 1.073", "0.60 | 5.91 | 1.829 | 0.900", "0.70 | 6.90 | 1.980 | 0.636", "0.80 | 7.89 | 2.096 | 0.343", "0.90 | 8.87 | (2.187) | 0.101", "1.00 | 9.86 | (2.255) | 0.000", "1.12 | 11.06 | (2.493) | 0.206", "1.20 | 11.87 | – | 0.630", "1.29 | 12.74 | – | 1.433", "1.38 | 13.59 | – | 2.637"]}, "host_crystal": {"primitive_cell_Å": ["4.9192 0.0000 0.0000", "-2.4596 4.2602 0.0000", "0.0000 0.0000 5.4160"], "supercell_matrix": [[-2, 1, 0], [-2, -3, 0], [2, 1, 2]], "nearest_image_Å": 13, "means_over_directions_in_r²SCAN": {"optical_permittivity": 2.4, "static_permittivity": 4.5, "mean_longitudinal_optical_phonon_meV": 124}, "masses_of_one_band_and_valley_in_HSE06": {"electron": {"density_of_states": 0.49, "harmonic_mean": 0.49}, "hole": {"density_of_states": 4.2, "harmonic_mean": 3.0}}}, "notes_on_the_results": {"notes_with_values_in_HSE06_unless_they_name_another_method": ["In Ge_Si–S_O(+3), Ge has left its site.", "In Ge_Si–S_O(+3), S has left its site.", "The search for starts, in HSE06 or r²SCAN, met a state a little under its own lowest Ge_Si–S_O(+3), at this charge or another, in which the host had rearranged further or another defect had formed. That state wasn't taken as a start.", "In Ge_Si–S_O(+2), Ge has left its site.", "In Ge_Si–S_O(+2), S has left its site.", "Ge_Si–S_O(+2) is never the lowest charge (a negative U), by at least 0.29 eV: +3 and +1 are equal at 0.64 eV from the valence band's edge.", "The search for starts, in HSE06 or r²SCAN, met a state well under its own lowest Ge_Si–S_O(+2), at this charge or another, in which the host had rearranged further or another defect had formed. That state wasn't taken as a start.", "In HSE06, DD-r²SCAN, HISS and r²SCAN the charge correction of Ge_Si–S_O(+3) is large or fits poorly, so the level is less sure.", "In HSE06, DD-r²SCAN, HISS and r²SCAN a curve has a hump between the minima, so the straight line is a poor path, and its barriers, phonon energies and cross-sections may be far off.", "In DD-r²SCAN and HISS the level stops moving along the line before it reaches the conduction band. An excited state, which an extended curve may follow, or other motions could still take it there, so this doesn't show that electrons are captured slowly.", "A level that involves a strongly relaxed state can depend on the cell. "]}, "run_times": ["HSE06 relaxation and search for lower electronic states in our DFT code, 3 runs (144 atoms): 18 to 34 s each on one H100.", "HSE06 in our DFT code: both charges' relaxations, the points of both curves, and the searches for lower electronic states (144 atoms): 165 s on one H100.", "HSE06 relaxation of the perfect supercell, and band edges in the primitive cell, in our DFT code (144 atoms): 15 s on one H200.", "HSE06 electron–phonon couplings with the band edges in our DFT code (144 atoms): 90 s on one H100.", "DD-r²SCAN in our DFT code: both charges' relaxations, the points of both curves, and the searches for lower electronic states (144 atoms): 227 s on one H100.", "DD-r²SCAN relaxation of the perfect supercell, and band edges in the primitive cell, in our DFT code (144 atoms): 14 s on one H200.", "HISS in our DFT code: both charges' relaxations, the points of both curves, and the searches for lower electronic states (144 atoms): 230 s on one H100.", "HISS relaxation of the perfect supercell, and band edges in the primitive cell, in our DFT code (144 atoms): 24 s on one H200.", "r²SCAN in our DFT code: both charges' relaxations, the points of both curves, and the searches for lower electronic states (144 atoms): 791 s on 32 vCPUs (AMD EPYC 9755).", "r²SCAN relaxation of the perfect supercell, and band edges in the primitive cell, in our DFT code (144 atoms): 10 s on 32 vCPUs (AMD EPYC)."]}